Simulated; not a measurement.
{"step": "Zn(C2H5)(acac)* → Zn(acac)* + C2H5*", "abbreviations": {"acac": "acetylacetonate, C5H7O2"}, "face": "Co(0001)", "about": "Part of a network of reactions for the thermal atomic layer deposition of Co on itself. The slab was cut from the crystal at rev-vdW-DF2's lattice (a = 2.478, c = 4.003 Å), and is 6.0 Å thick, with its lowest 50% of atoms held. It's a magnet in rev-vdW-DF2, with up to 1.7 μB on an atom, and the learned potentials that proposed its structures take no spin. In rev-vdW-DF2's tests of this slab with Cl, CO and an adatom, a finer k-mesh than the energies' moved an energy of adsorption by up to 0.02 eV (1.2%), a wider cell (where the site was the same) by 0.01 eV (0.7%), and more held layers by 0.02 eV (0.9%), where the percentages are of those energies' mean size. r²SCAN+rVV10 makes the clean slab a stronger magnet than rev-vdW-DF2 does (1.80 μB an atom against 1.67), and can stand apart on it: counted from CH₄ and H₂, it puts a C atom 0.67 eV higher, against at most 0.13 on the pure metals without spin.", "method": "Plane-wave PAW DFT in our DFT code. rev-vdW-DF2 made the structures and vibrations, from starts that learned potentials proposed, and r²SCAN+rVV10, optB88-vdW and RPBE are single points on those structures. optB88-vdW is close kin to rev-vdW-DF2, so their agreement shows little, and RPBE has no dispersion, so it binds large fragments too weakly. A star marks what is adsorbed. Each fragment is alone in its cell on a clean face, where a film that grows is crowded and rough. Energies are electronic, with no zero-point energy unless they say so. The slab is Co100, with its lowest 50 atoms held, in a cell of 1.33 nm² by 22.5 Å, with a dipole correction. Its k-mesh is 2×2 shifted for structures and 2×2 shifted for energies, which are extrapolated from a Gaussian smearing of 0.2 eV. Each energy had a search for lower electronic states. rev-vdW-DF2's also tested for a magnet, and the other methods have spin only where it found one. Wavenumbers are with the slab held still, so by the reduced mass the stretch of a bond to one of its atoms is too low, by up to about half where that atom is much the lighter. Reactants and products are each at their lowest found, and apart, from runs that aren't among those timed here. Free molecules and solids were relaxed in rev-vdW-DF2 too, in cells and meshes of their own, and each method has one cutoff for them and the slab. Atoms count as bonded within 1.22 times the sum of their covalent radii plus 0.1 Å, and hollows of different stacking aren't told apart.", "search": "The learned potential PET-MAD began 18 scans and 40 guesses with the bonds half made, and refined the lowest, which it also tried at 24 other places. Another learned potential climbed from 32 copies of the lowest tops. DFT tried 5 of the lowest paths, and a lower one may exist. Moves between sites and conformers are taken to be faster than the step. One calculator jumped between all these structures, which is the likely cause of any warning on its trajectory's energy.", "known_errors": ["Against 15 barriers of small molecules on Ru, Rh, Ir and NiAl, derived from measurements (three are those of functionals that match molecular beams, one of them RPBE), the mean absolute error was 0.41 eV (46% of the mean size) in rev-vdW-DF2, 0.50 (55%) in r²SCAN+rVV10, 0.35 (39%) in optB88-vdW and 0.16 (18%) in RPBE. On average rev-vdW-DF2 put the 7 from the gas 0.56 eV (77%) too low, the 5 splittings on the surface 0.29 eV (31%) too low and the 3 recombinations 0.28 eV (22%) too high. In rev-vdW-DF2, 29 differences between them of over 0.2 eV (0.87 on average) were 58% off, and 86% had the right sign. So rev-vdW-DF2 missed our pass mark (0.2 eV and 25%, with differences under 50% off and 85% right in sign). RPBE met it. Trends between faces are barely tested. No measured case had a halogen, a precursor or a large ligand, or was on Mo or a silicide.", "In all 26 whole reactions that were checked against tabulated enthalpies (of metal halides, carbonyls and RuO₄), all four methods put the way from the gaseous precursor to the film too far uphill, by a mean 1.6 to 1.9 eV a molecule (47% to 57% of the mean size). Their spread doesn't show this error, and how it's shared among the steps is unknown.", "A random 162 steps were searched again on PET-MAD alone, about three times as hard and from another seed. In rev-vdW-DF2 its top was over 0.1 eV lower (about 14% of a typical barrier) in 24, and that much higher in 11. Only 10 of the lower ones were converged saddles that lead to the products, and those were at most 0.5 eV lower.", "As a test of the program alone, VASP made r²SCAN+rVV10 single points on the same structures for 1099 steps of smaller fragments without spin. Its barriers differed from our DFT code's by a mean 0.004 eV (0.6% of their mean size), and by at most 0.03."], "outcome": "The top is a saddle that was converged on DFT's forces, with a negative curvature along its mode. DFT relaxations from its two sides gave the structures before and after it. Those could stop at 0.05 eV/Å, so either may be a shelf and no true minimum.", "top_above_the_reactants_eV": {"rev-vdW-DF2": 0.32, "r²SCAN+rVV10": 0.07, "optB88-vdW": 0.17, "RPBE": -0.02, "range": "0.34 eV, 234% of their mean size (0.25 eV without RPBE)"}, "top_above_the_free_molecule_eV": {"rev-vdW-DF2": -1.41, "r²SCAN+rVV10": -1.82, "optB88-vdW": -1.51, "RPBE": 0.69, "range": "2.51 eV, 185% of their mean size (0.41 eV without RPBE)", "signs": "differ, but only by RPBE's"}, "reaction_energy_eV": {"rev-vdW-DF2": -0.35, "r²SCAN+rVV10": -0.67, "optB88-vdW": -0.37, "RPBE": -0.96, "range": "0.61 eV, 104% of their mean size (0.32 eV without RPBE)", "signs": "agree"}, "rates": {"about": "By transition-state theory, at kT/h over the highest in free energy of the top and the two sides, with no tunnelling, diffusion or count of equivalent paths. Where two fragments meet, a constant is per site, and is to be multiplied by both coverages. The adsorbate's atoms vibrate harmonically on a rigid slab, with imaginary modes and those under 50 cm⁻¹ raised to that, which understates the entropy of what is loosely bound.", "°C": [200, 300, 400], "forward": {"rev-vdW-DF2_zero_point_change_to_the_top_eV": 0.03, "rev-vdW-DF2_prefactor_over_the_top_at_300_°C_per_s": "9.8e+12", "log10_rate_constant_per_s": {"rev-vdW-DF2": [9.3, 9.9, 10.4], "r²SCAN+rVV10": [11.9, 12.1, 12.3], "optB88-vdW": [10.8, 11.2, 11.5], "RPBE": [12.9, 12.9, 12.9], "range": [3.6, 3.0, 2.5], "range_without_RPBE": [2.6, 2.2, 1.9]}}, "backward": {"rev-vdW-DF2_zero_point_change_to_the_top_eV": 0.01, "rev-vdW-DF2_prefactor_over_the_top_at_300_°C_per_s": "5.5e+12", "log10_rate_constant_per_s": {"rev-vdW-DF2": [5.5, 6.8, 7.7], "r²SCAN+rVV10": [4.8, 6.2, 7.2], "optB88-vdW": [6.8, 7.9, 8.7], "RPBE": [2.6, 4.4, 5.7], "range": [4.2, 3.5, 3.0], "range_without_RPBE": [2.0, 1.7, 1.5]}}, "from_the_gas": {"about": "Of an ideal gas that is trapped at every collision, and then either leaves or takes this step, on 15 sites a nm².", "collisions_per_site_and_s_at_10_Pa": [5800.0, 5300.0, 4900.0], "log10_chance_per_collision": {"rev-vdW-DF2": [0.0, 0.0, 0.0], "r²SCAN+rVV10": [0.0, 0.0, 0.0], "optB88-vdW": [0.0, 0.0, 0.0], "RPBE": [-13.5, -12.2, -11.2], "range": [13.5, 12.2, 11.2], "range_without_RPBE": [0.0, 0.0, 0.0]}}}, "in_rev-vdW-DF2": {"apart": {"Zn(C2H5)(acac)*": "Zn to 3 Co; C to 1 Co (×2); O to 1 Co; C to 3 Co; H to 1 Co; O to 2 Co", "Zn(acac)*": "Zn to 3 Co; O to 1 Co", "C2H5*": "C to 3 Co; C to 1 Co"}, "along_the_path": {"before": {"eV_against_the_top_on_the_structures_mesh": -0.17, "parting_Zn1–C2_Å": 2.0, "bonded": "Zn to 2 Co; C to 1 Co (×2); O to 1 Co"}, "top": {"eV_against_the_top_on_the_structures_mesh": 0.0, "parting_Zn1–C2_Å": 2.13, "bonded": "Zn to 3 Co; C to 1 Co"}, "after": {"eV_against_the_top_on_the_structures_mesh": -0.18, "parting_Zn1–C2_Å": 2.99, "bonded": "Zn to 3 Co; C to 2 Co; H to 1 Co"}}, "at_the_top": {"bonds_to_the_slab_Å": {"Zn1–Co(s)": [2.4, 2.54, 2.59], "C2–Co(s)": [2.31]}, "own_bonds_Å": {"Zn1–C2": 2.13, "C2–C5": 1.53, "C9–C13": 1.5, "Zn1–O14": 2.01, "C13–O14": 1.27, "C13–C15": 1.44, "C15–C17": 1.44, "C17–C18": 1.5, "Zn1–O22": 2.02, "C17–O22": 1.27}, "bader_charge_e": -0.12, "bader_charges_e": {"Zn1": 0.84, "C2": -0.32, "C5": 0.02, "C9": -0.0, "C13": 0.8, "O14": -1.14, "C15": -0.17, "C17": 0.8, "C18": -0.0, "O22": -1.15}, "work_function_eV": {"clean": 5.22, "with_it": 4.34}, "d_band_centre_of_the_bonded_atoms_when_clean_eV": -1.39, "moment_of_the_cell_μB": {"clean": 165.6, "with_it": 164.87}, "largest_move_of_a_slab_atom_Å": 0.21, "wavenumbers_cm-1": "57i 48 52 61 75 83 86 102 109 115 139 146 160 174 190 220 235 246 272 354 389 430 453 510 550 593 656 819 850 907 912 933 975 987 988 997 1002 1124 1171 1181 1220 1334 1337 1357 1362 1364 1397 1406 1409 1421 1428 1430 1460 1518 2812 2824 2869 2930 2932 2933 2981 2995 2996 3031 3032 3057", "structure_Å": "Zn1 0.00 0.00 2.08; C2 -0.09 2.10 2.43; H3 -0.75 1.66 3.22; H4 -0.73 2.93 2.08; C5 1.20 2.63 3.06; H6 1.90 1.82 3.33; H7 0.99 3.22 3.97; H8 1.75 3.29 2.37; C9 2.51 -3.14 3.33; H10 3.44 -2.65 3.01; H11 2.47 -4.16 2.94; H12 2.52 -3.18 4.44; C13 1.32 -2.32 2.91; O14 1.44 -1.05 3.00; C15 0.11 -3.00 2.55; H16 0.15 -4.09 2.65; C17 -1.17 -2.42 2.90; C18 -2.29 -3.32 3.32; H19 -3.25 -2.92 2.99; H20 -2.30 -3.36 4.43; H21 -2.16 -4.35 2.94; O22 -1.38 -1.16 2.98; Co(s) -1.20 -0.70 -0.05; Co(s) 0.06 1.50 0.21; Co(s) 1.32 -0.69 -0.03"}}, "notes": ["Whatever has over nine atoms other than H is in a wider cell than the rest. Each energy is taken against its own cell's clean slab.", "In RPBE the reactant lies above the free molecule at this structure, so that method's rates here mean little.", "No barrier was sought between the gas and its adsorbed state."], "run_times": ["a search for a fragment's poses with the learned potential PET-MAD (122 atoms): 2,254 s on 16 vCPUs (Intel Xeon).", "a search for a step's saddles with the learned potential PET-MAD (122 atoms): 3,074 s on 16 vCPUs (AMD EPYC).", "rev-vdW-DF2 search for a saddle and its ends in our DFT code, with the learned potential PET-MAD choosing the steps, 2 runs (122 atoms): 2,414 to 9,777 s each on 16 vCPUs (AMD EPYC, Intel Xeon).", "rev-vdW-DF2 relaxation of a slab in our DFT code (100 atoms): 225 s on 16 vCPUs (AMD EPYC).", "rev-vdW-DF2 single point on a slab in our DFT code, with a search for lower electronic states, 3 runs (100 to 122 atoms): 259 to 469 s each on 16 vCPUs (AMD EPYC, Intel Xeon).", "r²SCAN+rVV10 single point on a slab in our DFT code, with a search for lower electronic states, 2 runs (100 to 122 atoms): 455 to 2,245 s each on 16 vCPUs (AMD EPYC, Intel Xeon).", "optB88-vdW single point on a slab in our DFT code, with a search for lower electronic states, 2 runs (100 to 122 atoms): 285 to 1,054 s each on 16 vCPUs (AMD EPYC, Intel Xeon).", "RPBE single point on a slab in our DFT code, with a search for lower electronic states, 2 runs (100 to 122 atoms): 281 to 330 s each on 16 vCPUs (AMD EPYC).", "searches for saddles and their ends with a learned potential, and not DFT (122 atoms): 19 s on one shared H100.", "rev-vdW-DF2 force constants of an adsorbate by finite differences in our DFT code, 4 runs (122 atoms): 1,723 to 7,324 s each on 16 vCPUs (AMD EPYC, Intel Xeon)."]}